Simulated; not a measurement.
{"formula": "Rb2ZnU3S8", "space_group": "R3m", "property": "effective masses", "method": {"name": "r²SCAN+rVV10 without spin–orbit coupling or phonons, as the bare bands' conductivity masses, averaged over each edge's carriers at 300 K", "program": "The DFT code and BoltzTraP2 26.3.1", "known_error": "We have no test on magnets or on bands as narrow as its holes', whose masses depend strongly on the functional, and whose real carriers often hop as small polarons."}, "notes": ["A carrier's mass is the harmonic mean over directions.", "The distance to the next band is the least at one k-point, among the states within 0.1 eV of the edge.", "A density-of-states mass is that of one band with both spins which would hold as many carriers.", "The moments are held in their order, which a real crystal may have lost at 300 K. Another order, even of nearly the same energy, can halve or double a heavy mass.", "Values are capped at 50 mₑ. A heavier mass is only rough, and the interpolation's noise can make it far too light.", "In reality an actinide's 5f bands are much changed by spin–orbit coupling and by correlation, which are left out, so the figures for any edge that is made of them are only a rough guide.", "Coordinates of k are in the reciprocal axes of the conventional cell.", "The remaining notes are on the crystal's structure and ground state.", "A partly filled 5f shell has several states in r²SCAN, and a calculation can end in one that is up to 0.1 eV per atom above the lowest, with another gap and another ranking of the magnetic orders.", "The ground state's moments on uranium are the spins alone, without the orbital moments that spin–orbit coupling brings. The real moments on uranium, and their order, may be quite different, or they may vanish.", "r²SCAN puts the filled 5f levels of uranium too high and the empty ones too low, so the real gap may be much wider than r²SCAN's.", "With spin–orbit coupling a gap in r²SCAN+rVV10 is usually too narrow, so it needn't be nearer the real one than the gap without.", "r²SCAN+rVV10 can choose the wrong magnetic order, or give one to a crystal that really has none."], "caution": "Some of these results are doubtful; see the notes after them.", "structure": {"cell": {"a": 8.006, "c": 24.047}, "sites": [["Rb", "3a", 0, 0, 0], ["Rb", "3a", 0, 0, 0.3562], ["Zn", "3a", 0, 0, 0.5506], ["U", "9b", 0.168, 0.832, 0.8311], ["S", "3a", 0, 0, 0.2241], ["S", "3a", 0, 0, 0.7736], ["S", "9b", 0.1552, 0.8448, 0.1058], ["S", "9b", 0.1656, 0.8344, 0.5614]], "relaxed_in": "r²SCAN+rVV10", "starting_structure": "a calculated one from the Alexandria database"}, "values": {"electron_mass_mₑ": 2.8, "electron_masses_by_direction_mₑ": {"in the ab plane": 1.9, "along c": "over 50"}, "electron_density_of_states_mass_mₑ": 4.7, "effective_density_of_conduction_states_at_300_K_per_cm3": 2.6e+20, "conduction_bottom_at": "near k = (0.34, 0.34, 0)", "distance_to_the_next_conduction_band_of_its_spin_eV": 0.04, "distance_to_the_conduction_bottom_of_the_other_spin_eV": 0.9, "hole_mass_mₑ": 41, "hole_masses_by_direction_mₑ": {"in the ab plane": 27, "along c": "over 50"}, "hole_density_of_states_mass_mₑ": 14, "effective_density_of_valence_states_at_300_K_per_cm3": 1.3e+21, "valence_top_at": "near k = (0.34, 0.34, 0)", "distance_to_the_next_valence_band_of_its_spin_eV": 0.0, "distance_to_the_valence_top_of_the_other_spin_eV": 1.66}, "ground_state": {"method": "r²SCAN+rVV10", "program": "dft", "energy_above_hull_meV_per_atom": 93, "magnetic_order": "ferromagnetic", "kind_of_order_is_decided_in_this_method": false}, "notes_on_the_results": {"notes": ["Electrons, whose edge lies at a point near k = (0.34, 0.34, 0): 1.85 mₑ in the ab plane and 1900 along c, with a harmonic mean of 2.77. Their density-of-states mass, that of one band with both spins which would hold as many carriers as all their valleys do, is 4.69 mₑ. At the edge's own wavevector, the next band of its spin lies 0.24 eV higher. Among the states within 0.1 eV of the edge, that vertical distance falls to about 0.04 eV. The other spin's edge lies about 0.90 eV higher.", "Holes, whose edge lies at a point near k = (0.34, 0.34, 0): 27.1 mₑ in the ab plane and 19000 along c, with a harmonic mean of 40.6. Their density-of-states mass, that of one band with both spins which would hold as many carriers as all their valleys do, is 13.7 mₑ. At the edge's own wavevector, the next band of its spin lies 0.20 eV lower. Among the states within 0.1 eV of the edge, that vertical distance falls to zero. The other spin's edge lies about 1.66 eV lower.", "HSE06 puts the conduction bottom at Γ, so the electrons' masses may differ from these.", "HSE06 puts the valence top at Γ, so the holes' masses may differ from these.", "The gap of these bands, 0.38 eV, is well under HSE06's, 2.28, so their edges may be other states than the real ones, or have other shapes.", "The remaining notes are on the crystal's structure and ground state.", "The magnetic order is undecided, since the lowest states are too close to rank with confidence."]}, "run_times": {"this_property": ["r²SCAN+rVV10 single point with band energies, 6 runs (14 atoms, 98 k-points, spin-polarised): from 16 s (bands at 19 k-points) to 2.1 min (bands at 320 k-points) on 16 vCPUs (Intel Xeon), summing to 7.9 min.", "BoltzTraP2, band interpolation and Boltzmann transport (14 atoms, 9 bands, 369 irreducible k-points): 8 s on 4 vCPUs (AMD EPYC).", "Together these used 2.1 vCPU-hours."]}}